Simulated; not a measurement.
{"formula": "Na", "space_group": "Im-3m", "property": "sound speeds, the Debye temperature, and rough estimates of the thermal conductivity", "method": {"name": "Christoffel's equation for sound, starting from the crystal as relaxed in AM05", "program": "VASP 6.6.1", "run_in": "AM05", "by_quantity": ["Debye temperature, longitudinal speed of sound, transverse speed of sound: AM05, from the elastic constants"], "in_general": "The elastic constants, from strained cells in the ground state's own method, give the speeds and the Debye temperature. Cahill's model gives the conductivity of a glass, and Slack's formula a rough one for the crystal, with no scattering calculated and the anharmonicity guessed from Poisson's ratio. In our test on 51 measured crystals, with r²SCAN's elastic constants, Slack's was typically off by a factor of 2.6, either way. The ground state's own program gives the stresses. Our own scripts fit the elastic constants to them, and apply the published formulas."}, "structure": {"cell": {"a": 4.211}, "sites": [["Na", "2a", 0, 0, 0]], "relaxed_in": "AM05", "starting_structure": "a measured one from the Crystallography Open Database"}, "values": {"longitudinal_sound_speed_of_a_polycrystal_in_km/s": 3.3, "shear_sound_speed_of_a_polycrystal_in_km/s": 1.65, "Debye_mean_of_the_sound_speeds_in_km/s": 1.7, "highest_sound_speed_in_any_direction_in_km/s": 3.92, "lowest_sound_speed_in_any_direction_in_km/s": 0.84, "acoustic_impedance_of_a_polycrystal_in_MRayl": 3.4, "Debye_temperature_from_the_elastic_constants_in_K": 151, "least_lattice_thermal_conductivity_at_300_K_by_Cahill's_model_in_W/(m_K)": 0.32, "lattice_thermal_conductivity_at_300_K_by_Slack's_formula_in_W/(m_K)": null}, "notes_on_the_results": {"notes": ["Sound, from the elastic constants by VASP's AM05: in a polycrystal 3.30 km/s lengthwise and 1.65 in shear, from a bulk modulus of 7.4 GPa, a shear modulus of 2.8 GPa and a density of 1.02 g/cm³. Its acoustic impedance is 3.4 MRayl.", "The three waves' speeds in km/s are 2.86, 2.47 and 2.47 along a. Over all directions they range from 0.84 to 3.92.", "Debye temperature: 151 K, from a mean speed of 1.70 km/s, which is over the single crystal's directions and weights the slowest waves most.", "Cahill's model gives 0.32 W/(m K) at 300 K for the conductivity that its lattice would have as a glass, which is roughly the least that it could have.", "In AM05 it is a metal, whose electrons carry and scatter heat, so Slack's estimate is left out."]}, "run_times": {"this_calculation": ["The learned potential PET-OMat, finite-difference Hessian to precondition DFT's relaxation, 2 runs (1 atom): 1 s each on 4 vCPUs (Intel Xeon).", "VASP, AM05 relaxation in a fixed cell for the elastic constants, 2 runs (1 atom, 22×22×22 k-mesh, 1 step): 71 s each on 4 vCPUs (AMD EPYC).", "Together these used 9.6 vCPU-minutes."]}}